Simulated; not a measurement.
{"formula": "Cs2TlAgBr6", "space_group": "Fm-3m", "property": "the band gap in LAK, TASK, mTASK or HLE17, semilocal stand-ins for a hybrid", "method": {"name": "a meta-GGA made for gaps, starting from the crystal as relaxed in r²SCAN+rVV10", "program": "VASP 6.6.1", "settings": {"functional": "mTASK"}, "run_in": "mTASK", "in_general": "Each meta-GGA is self-consistent on the ground state's structure and magnetic order, without spin–orbit coupling. Against measured gaps, our mean signed errors for s–p semiconductors and for insulators over 4.5 eV were: TASK +0.1 and −0.5 eV, mTASK +0.4 and +0.5, LAK −0.2 and −2.4, HLE17 −0.3 and −1.7, and r²SCAN −0.6 and −2.5. All were low for oxides with empty d shells, and TASK averaged −0.7 in oxides and fluorides. VASP gives the levels, and our own scripts find the band edges. Any check in GPAW calls Libxc through a wrapper of our own for LAK and HLE17, and makes some of its PAW files afresh."}, "values": {"band_gap_in_mTASK_in_eV": 0, "excess_of_the_least_direct_gap_over_the_band_gap_in_mTASK_in_eV": null}, "structure": {"cell": {"a": 11.046}, "sites": [["Cs", "8c", 0.25, 0.25, 0.25], ["Tl", "4a", 0, 0, 0], ["Ag", "4b", 0.5, 0.5, 0.5], ["Br", "24e", 0.2521, 0, 0]], "relaxed_in": "r²SCAN+rVV10", "starting_structure": "a calculated one from the Materials Project"}, "notes_on_the_results": {"notes": ["Band gap in mTASK, by VASP, on the structure that r²SCAN+rVV10 gave: none, as the valence and conduction bands overlap, by at least 0.16 eV. The valence bands' top is at Γ, and the conduction bands' bottom at a point near k = (0.15, 0.15, 0.15). The bands cross or nearly do, for instance at Γ. It was run without spin, as the ground state has no moments, so a gap that needs moments, as a Mott insulator's does, would be missed. Here k is in the reciprocal axes of the conventional cell.", "Band gap in r²SCAN+rVV10 itself, by our DFT code in the ground state: none, as the valence and conduction bands overlap, by at least 0.19 eV. The valence bands' top is at Γ, and the conduction bands' bottom at a point near k = (0.17, 0.17, 0.17). The bands cross or nearly do, for instance at Γ."]}, "run_times": {"this_calculation": ["VASP, mTASK ground state and band-edge search (10 atoms, 4×4×4 k-mesh): 5.6 min on 16 vCPUs (AMD EPYC)."]}}